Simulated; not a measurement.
{"formula": "CrMnFeAl", "space_group": "R3m", "property": "magnetic moments under pressure", "method": {"name": "r²SCAN, from cells of slightly less and more volume with the shape and atoms relaxed, at 0 K", "program": "dft", "known_error": "In our tests of r²SCAN on three strongly magnetic metals, the net moment's fall with pressure was within 12% of the measured one in two of them, but three times too small in YFe₂, and in 29 crystals whose d ln m/d ln V was 1 or more, another meta-GGA found no magnetic order in half, and typically differed by a factor of two in the rest."}, "notes": ["r²SCAN can give V, Cr or Mn moments that are too large, or that the real metal lacks, and may then make it far too soft. In one test, on ten metals in which a third or more of the atoms were of those elements and had at least 1 μB, three bulk moduli were 24 to 43% below the measured ones, and the rest within 18%.", "The remaining notes are on the crystal's structure and ground state.", "r²SCAN puts the magnetic metals Cr, Fe and Co too low in energy beside many of their compounds, so one that has been made can seem unstable, most of all where that element is among its competing phases.", "r²SCAN can give a metal moments that are too large, or that the real one lacks, and can choose the wrong order."], "caution": "The crystal's structure or ground state is in some doubt; see the notes after the results.", "structure": {"cell": {"a": 4.186, "c": 10.203}, "sites": [["Cr", "3a", 0, 0, 0], ["Mn", "3a", 0, 0, 0.2636], ["Fe", "3a", 0, 0, 0.7729], ["Al", "3a", 0, 0, 0.5136]], "relaxed_in": "r²SCAN", "starting_structure": "a calculated one from the Open Quantum Materials Database"}, "values": {"log_moment_slope_with_log_volume": 1.48, "hydrostatic_bulk_modulus_GPa": 103}, "ground_state": {"method": "r²SCAN", "program": "dft", "energy_above_hull_meV_per_atom": 160, "magnetic_order": "antiferromagnetic"}, "notes_on_the_results": {"notes": ["With 2% less and more volume (steps of 0.02 in ln V), and the shape and atoms relaxed, in the same magnetic order, the pressure changes by +2.14 and −1.98 GPa, which is a bulk modulus of 103 GPa. Each 1% of volume changes a by 0.33% and c by 0.34%.", "The integral of the spin density's size, which is 2.08 μB per atom, changes by −3.04% when squeezed and by +2.89% when stretched, so d ln m/d ln V is 1.48.", "The remaining notes are on the crystal's structure and ground state.", "The crystal's relaxation began in space group F-43m with 4 atoms in the primitive cell, and didn't keep that symmetry.", "Against the structure on which the magnetic orders were first compared, the lowest one's relaxation strains the crystal by up to 1.5% and shifts atoms by up to 0.13 Å."]}, "run_times": {"this_property": ["r²SCAN relaxation in a fixed cell, 5 runs (8 atoms, 864 k-points, spin-polarised): from 12 s (1 step) to 19 s (3 steps) on 16 vCPUs (AMD EPYC), summing to 73 s."]}}